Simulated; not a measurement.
{"formula": "KGaI2", "space_group": "Cm", "property": "relaxed structure and formation energy", "method": {"name": "r²SCAN+rVV10", "program": "our DFT code"}, "notes": ["A learned potential took the relaxation's first steps, and DFT finished it. No distortion of lower symmetry was looked for, except any that an order of spins or orbitals brings, so the crystal may be unstable against one.", "The values with spin–orbit coupling rest on a further run, with no atom moved. All the others leave it out. In our tests on six compounds, our DFT code and VASP differed by 0.01 eV per atom on average in the coupling's effect on the formation energy.", "The hull is built from a list of measured and predicted phases of these elements, in the same method. Most of those were relaxed by a learned potential and then loosely by DFT, which in a few left the potential's cell as it was.", "A label such as I1 counts that element's sites, in the structure's order.", "The formation energy is relative to bcc K, α-Ga and solid I₂.", "Our list of phases has no other structure of this formula, so none was compared.", "The gap of a halide in r²SCAN+rVV10 is typically 25 to 35% too narrow, by our tests."], "structure": {"cell": {"a": 6.786, "b": 6.767, "c": 6.822, "beta": 86.66}, "sites": [["K", "2a", 0, 0, 0], ["Ga", "2a", 0.5216, 0, 0.4959], ["I", "2a", 0.0532, 0, 0.4954], ["I", "2a", 0.5042, 0, 0.9453]], "relaxed_in": "r²SCAN+rVV10", "before_relaxation": {"source": "a calculated one from the Alexandria database", "space_group": "Cm", "cell": {"a": 6.948, "b": 6.915, "c": 7.008, "beta": 90.34}, "sites": [["K", "2a", 0, 0, 0], ["Ga", "2a", 0.4884, 0, 0.5124], ["I", "2a", 0.0222, 0, 0.4992], ["I", "2a", 0.4998, 0, 0.9611]]}}, "values": {"formation_energy_eV_per_atom": -0.963, "energy_above_hull_meV_per_atom": 109, "cohesive_energy_eV_per_atom": 2.68, "band_gap_eV": 2.16, "gap_is_direct": true, "least_direct_gap_eV": 2.16, "density_g_per_cm3": 3.85, "volume_Å3_per_atom": 39.09, "magnetic_order": "none", "formation_energy_with_spin_orbit_eV_per_atom": -0.95, "band_gap_with_spin_orbit_eV": 2.1, "least_direct_gap_with_spin_orbit_eV": 2.1, "dimensions_of_bonding": 3, "is_polar": true, "nearest_neighbours_Å": {"Ga–I": 3.06, "K–I": 3.4}, "neighbours": {"K": "6 I at 3.40 to 3.44 Å [KI₆ octahedron, angles 81 to 106°]", "Ga": "5 I at 3.06 to 3.61 Å [1 more I at 3.76 Å]", "I1": "4 Ga (1 at 3.18, 2 at 3.39 and 1 at 3.61 Å) and 2 K at 3.42 and 3.44 Å", "I2": "1 Ga at 3.06 Å and 4 K (2 at 3.40, 1 at 3.41 and 1 at 3.42 Å)"}, "lowest_mixture_of_other_formulas": [{"formula": "KGaI3", "space_group": "P2_1/c", "share_of_atoms": 0.625, "formation_energy_eV_per_atom": -1.038, "structure_is_from": "OQMD"}, {"formula": "KI", "space_group": "Fm-3m", "share_of_atoms": 0.25, "formation_energy_eV_per_atom": -1.693, "structure_is_from": "the Materials Project"}, {"formula": "Ga", "share_of_atoms": 0.125}], "energy_above_that_mixture_meV_per_atom": 109}, "notes_on_the_results": {"notes": ["Through its 5 I, Ga shares edges with 4 Ga, and corners with 4 Ga (Ga–I–Ga 173 to 180°). That count leaves out K.", "No moments survive from a start with parallel spins.", "The band gap is direct, at the zone-boundary point k = (0.5, 0.5, 0.5). Here k is in the reciprocal axes of the conventional cell."], "on_the_method": {"known_error": "On compounds with a large volume per atom in our tests, it missed measured formation enthalpies by 0.06 eV per atom and volumes by 1.7% on average. Its competing phases and elements may have used any of our builds. Put on one zero, their energies agreed within 0.13 meV per atom in nine of ten, but about one magnetic run in fifty ended in another state."}}, "run_times": {"relaxation_and_ground_state": ["The learned potential PET-MAD, first guess at the structure, which DFT may not use (4 atoms): 9 s on 4 vCPUs (Intel Xeon).", "Our DFT code, r²SCAN+rVV10 single point, 2 runs (4 atoms): 8 s (36 k-points) and 16 s (64 k-points, spin-polarised) on 4 vCPUs (Intel Xeon).", "Our DFT code, r²SCAN+rVV10 relaxation (4 atoms, 64 k-points, 9 steps): 29 s on 4 vCPUs (Intel Xeon).", "Our DFT code, r²SCAN+rVV10 relaxation (4 atoms, 256 k-points, 8 steps): 21 s on 16 vCPUs (Intel Xeon).", "Our DFT code, r²SCAN+rVV10 single point with band energies, 2 runs (4 atoms, 64 k-points): 12 s (bands at 24 k-points) and 25 s (bands at 129 k-points) on 4 vCPUs (Intel Xeon).", "Our DFT code, r²SCAN+rVV10+SOC single point with band energies (4 atoms, 36 k-points, bands at 10 k-points): 18 s on 4 vCPUs (Intel Xeon).", "Together these used 13 vCPU-minutes."]}}